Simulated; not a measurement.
{"formula": "NbV8Mo3", "space_group": "P3m1", "property": "plasma frequency and Fermi velocity", "method": {"name": "r²SCAN", "program": "The DFT code and BoltzTraP2 26.3.1", "known_error": "In our tests on 28 metals, its plasma frequencies missed the measured ones by 13% in the median and were mostly too high, most of all in the magnets Fe and FeSn, at 1.7 and 2.6 times the measured."}, "notes": ["BoltzTraP2 interpolated the bands from 147 irreducible k-points. The sums over the Fermi surface are at 300 K, without spin–orbit coupling. The plasma frequency is Drude's, unscreened. All electrons are taken to have one mean free path λ, which isn't calculated. Correlations that make electrons heavier are left out."], "structure": {"cell": {"a": 4.974, "c": 8.061}, "sites": [["Nb", "1a", 0, 0, 0], ["V", "1b", "1/3", "2/3", 0.0619], ["V", "1b", "1/3", "2/3", 0.5609], ["V", "3d", 0.1639, 0.8361, 0.3144], ["V", "3d", 0.5026, 0.4974, 0.8086], ["Mo", "1a", 0, 0, 0.6211], ["Mo", "1c", "2/3", "1/3", 0.1223], ["Mo", "1c", "2/3", "1/3", 0.5014]], "relaxed_in": "r²SCAN", "starting_structure": "a calculated one from the Alexandria database"}, "values": {"plasma_frequency_eV": 3.16, "rms_fermi_velocity_1e5_m_per_s": 3.0, "resistivity_times_mean_free_path_1e-16_ohm_m2": 15.6, "lowest_plasma_frequency_eV": 2.54, "highest_plasma_frequency_eV": 3.44, "resistivity_times_mean_free_path_along_best_axis_1e-16_ohm_m2": 13.8, "resistivity_times_mean_free_path_along_worst_axis_1e-16_ohm_m2": 20.9}, "ground_state": {"method": "r²SCAN", "program": "dft", "energy_above_hull_meV_per_atom": 87, "magnetic_order": "none"}, "notes_on_the_results": {"notes": ["The plasma frequency is 3.44 eV in the ab plane and 2.54 along c, with a root mean square of 3.16. On their own k-mesh, these sums have 0.61 states per eV and atom at the Fermi level.", "The resistivity times λ is 13.8 × 10⁻¹⁶ Ω m² in the ab plane and 20.9 along c, with a harmonic mean of 15.6."]}, "run_times": {"this_property": ["r²SCAN single point with band energies (12 atoms, 288 k-points, bands at 54 k-points): 63 s on 4 vCPUs (Intel Xeon).", "r²SCAN single point with band energies, 2 runs (12 atoms, 288 k-points): 22 s (bands at 147 k-points) and 47 s (bands at 320 k-points) on 16 vCPUs (Intel Xeon).", "BoltzTraP2, band interpolation and Boltzmann transport, 2 runs (12 atoms, 9 bands): 4 s (54 irreducible k-points) and 4 s (147 irreducible k-points) on 4 vCPUs (AMD EPYC).", "Together these used 23 vCPU-minutes."]}}